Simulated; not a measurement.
{"formula": "C6H8N2O6", "space_group": "C2/c", "property": "orbital make-up of the electronic states", "method": {"name": "r²SCAN+rVV10, with Löwdin's projections of the states", "program": "our DFT code", "known_error": "In our tests on 61 crystals, our DFT code and VASP agreed within 0.05 eV on a centre and 1 point on a share nine times in ten, but another choice of orbitals often changes a share by 10 to 60% of itself, and typically moves a centre by 0.1 eV, or by 0.3 for an early metal's d and 0.7 for a metal's p."}, "notes": ["Our DFT code projects the states on free atoms' orbitals, made orthogonal by Löwdin's method, and our own script averages over energy, so counts and shares are approximate.", "A shell's centre is the mean energy of the middle 80% of its filled states, over all its element's atoms, and its marks are the means around their 10% and 90% points. Its count includes its share of the bonds, so a formally empty shell has one too.", "What a shell has below the lowest energy that is counted, as in the 2s bands of N, O and F, is left out, so its count can be short.", "Energies are from the valence-band top, and states are counted down to −12 eV. A shell may have gaps between its marks, so its centre is a mean and needn't be a level. Weight in a distant band can pull a mark far out, and the centre too.", "The shares of the highest filled and the lowest empty state are means over any states that are degenerate with them. Those within 0.3 eV can differ, since a flatter band nearby can outweigh that state.", "The rest of the states lies in shells that aren't named, such as most elements' outer s, or in no orbital, as between the atoms.", "The remaining notes are on the crystal's structure and ground state.", "In a crystal of molecules, the gap in r²SCAN+rVV10 was typically 35 to 45% narrower than by G₀W₀ in our tests."], "structure": {"cell": {"a": 5.251, "b": 12.82, "c": 11.351, "beta": 99.64}, "sites": [["C", "8f", 0.0858, 0.0487, 0.2089], ["C", "8f", 0.0984, 0.2271, 0.216], ["C", "8f", 0.1516, 0.0461, 0.6428], ["H", "8f", 0.0527, 0.2488, 0.5438], ["H", "8f", 0.0731, 0.3485, 0.9123], ["H", "8f", 0.096, 0.3985, 0.4464], ["H", "8f", 0.187, 0.2982, 0.191], ["O", "8f", 0.0058, 0.1163, 0.8839], ["O", "8f", 0.0646, 0.3246, 0.544], ["O", "8f", 0.1198, 0.4582, 0.3879], ["N", "8f", 0.1822, 0.1383, 0.1763]], "relaxed_in": "r²SCAN+rVV10", "starting_structure": "a measured one from the Crystallography Open Database"}, "values": {"filled_shells": {"C 2p": {"electrons_per_atom": 2.3, "centre_eV": -5.33, "lower_mark_eV": -9.8, "upper_mark_eV": -0.8}, "H 1s": {"electrons_per_atom": 0.5, "centre_eV": -6.41, "lower_mark_eV": -9.6, "upper_mark_eV": -3.2}, "O 2p": {"electrons_per_atom": 4.8, "centre_eV": -3.44, "lower_mark_eV": -7.5, "upper_mark_eV": -0.8}, "N 2p": {"electrons_per_atom": 3.3, "centre_eV": -3.53, "lower_mark_eV": -8.2, "upper_mark_eV": -0.5}}, "shares_within_0.3_eV_of_the_valence_band_top_percent": {"N 2p": 34, "O 2p": 33, "C 2p": 19, "H 1s": 4, "the rest": 10}, "shares_within_0.3_eV_of_the_conduction_band_bottom_percent": {"C 2p": 57, "N 2p": 25, "O 2p": 14, "the rest": 4}, "shares_of_the_highest_filled_state_percent": {"N 2p": 36, "O 2p": 31, "C 2p": 19, "H 1s": 3, "the rest": 11}, "shares_of_the_lowest_empty_state_percent": {"C 2p": 59, "N 2p": 22, "O 2p": 14, "H 1s": 1, "the rest": 4}}, "ground_state": {"method": "r²SCAN+rVV10", "program": "our DFT code", "energy_above_hull_meV_per_atom": 180, "magnetic_order": "none"}, "notes_on_the_results": {"notes": ["The remaining notes are on the crystal's structure and ground state.", "Its volume ends 7% smaller than in the measured structure from which it began. The calculation leaves out thermal and zero-point expansion.", "Another structure of this formula, in space group P-1, made of separate C₆H₄O₄N₂ and H₂O groups whose atoms are bonded differently, lies 16 meV per atom below the crystal."]}, "run_times": {"this_property": ["Our DFT code, r²SCAN+rVV10 single point with density of states (44 atoms, 75 k-points, 720-point k-mesh for the density of states): 94 s on 16 vCPUs (Intel Xeon)."]}}